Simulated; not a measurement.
{"formula": "RbNaZnBr4", "space_group": "P2_1/m", "property": "refractive index and optical absorption", "method": {"name": "r²SCAN+rVV10 by independent particles, moved to HSE06's gap, without excitons, local fields, phonons or spin–orbit coupling", "program": "dft", "known_error": "In our tests on 54 crystals with direct gaps over 1.2 eV, it missed the refractive index measured below the gap by 3% on average, while Abbe numbers were about a quarter too high, and absorption near the edge was often only half the measured."}, "notes": ["The onsets rest on HSE06's gap, which is too narrow in such halides, and leave out excitons, which lower a real edge and so take back part of that error. In our tests on five, that gap lay from 1.5 eV under the measured edge of absorption to 0.3 above it.", "The remaining notes are on the crystal's structure and ground state.", "The gap of a halide in r²SCAN+rVV10 is typically 25 to 35% too narrow, by our tests."], "caution": "Some of these results are doubtful; see the notes after them.", "structure": {"cell": {"a": 6.887, "b": 7.321, "c": 9.049, "beta": 108.11}, "sites": [["Rb", "2e", 0.2406, 0.25, 0.0578], ["Na", "2e", 0.2249, 0.25, 0.556], ["Zn", "2e", 0.7813, 0.25, 0.6764], ["Br", "2e", 0.5531, 0.25, 0.4187], ["Br", "2e", 0.6002, 0.25, 0.8648], ["Br", "4f", 0.0147, -0.005, 0.722]], "relaxed_in": "r²SCAN+rVV10", "starting_structure": "a calculated one from the Alexandria database"}, "values": {"refractive_index_at_long_wavelengths": 1.74, "electronic_permittivity": 3.02, "refractive_index_at_589_nm": 1.77, "refractive_index_at_589_nm_by_polarisation": {"along b": 1.76, "along a": 1.77, "perpendicular to the ab plane": 1.77}, "birefringence_at_long_wavelengths": 0.012, "birefringence_at_589_nm": 0.012, "abbe_number": 34, "onset_of_direct_absorption_at_1_per_μm_eV": 4.96, "onset_above_band_gap_eV": 0.07, "onset_of_direct_absorption_at_10_per_μm_eV": 5.76, "direct_absorption_at_589_nm_per_μm": 0, "efficiency_of_an_ideal_solar_cell_0.5_μm_thick_by_direct_absorption_percent": 0.0}, "ground_state": {"method": "r²SCAN+rVV10", "program": "dft", "energy_above_hull_meV_per_atom": 14, "magnetic_order": "none"}, "notes_on_the_results": {"notes": ["Every transition is moved up by 0.66 eV, which makes the least direct gap 4.89 eV, as in HSE06. That is also its band gap.", "The transition across r²SCAN+rVV10's least direct gap, at Γ, is allowed: its Kane energy 2|p|²/m is 2.63 eV, as a mean over polarisations.", "Some polarisation reaches 1 per μm at 4.90 eV, and at 5.35 eV all of them do, a spread of 0.45 eV. The first polarisation lies along b and the last nearly perpendicular to the ab plane, 90° apart.", "Up to 12 eV, the mean ε₂, smoothed by 0.1 eV, has peaks of 2.1 at 6.8 eV and 5.6 at 8.4 eV.", "Spin–orbit coupling, which is left out, narrows the band gap by 0.08 eV, and may move the onsets by as much."]}, "run_times": {"this_property": ["HSE06 single point with band energies (14 atoms, 18 k-points, bands at 6 k-points): 13 s on 16 vCPUs (AMD EPYC).", "r²SCAN+rVV10 single point with independent-particle optics (14 atoms, 40 k-points, 134 bands, k·p interpolation between the k-points): 1.9 min on 4 vCPUs (Intel Xeon).", "r²SCAN+rVV10 single point with independent-particle optics (14 atoms, 40 k-points, 1 k-point for the optics, 37 empty bands): 49 s on 4 vCPUs (Intel Xeon).", "Together these used 14 vCPU-minutes."]}}